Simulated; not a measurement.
{"formula": "Ag3Au4Ga2", "space_group": "C2/m", "property": "electric field gradients and quadrupole couplings", "method": {"name": "r²SCAN", "program": "dft", "known_error": "These runs use's own PAW data, which differ from the ground state's."}, "notes": ["The gradients are for atoms at rest. Vzz is the tensor's principal value of largest size. A coupling is the size of eQVzz/h, for the isotope's tabulated quadrupole moment Q (Stone, IAEA, INDC(NDS)-0833, 2021). A site's number counts its element's sites in the structure's order.", "Spin–orbit coupling is left out, which can move the gradients at and beside Au. In our tests it moved some heavy elements' by next to nothing, and Bi's in Bi₂Se₃ by over half."], "caution": "Some of these results are doubtful; see the notes after them.", "values": {"sites": {"Ag1": {"Vzz_1e21_V_per_m2": -2.26, "asymmetry": 0.13}, "Ag2": {"Vzz_1e21_V_per_m2": -1.79, "asymmetry": 0.73}, "Au1": {"Vzz_1e21_V_per_m2": 7.98, "asymmetry": 0.83, "Vzz_axis": "towards a neighbouring Ga", "isotope": "197Au", "quadrupole_coupling_size_MHz": 106, "highest_NQR_line_MHz": 58.6}, "Au2": {"Vzz_1e21_V_per_m2": 9.16, "asymmetry": 0.75, "Vzz_axis": "along c (towards a neighbouring Ga)", "isotope": "197Au", "quadrupole_coupling_size_MHz": 121, "highest_NQR_line_MHz": 66.0}, "Ga": {"Vzz_1e21_V_per_m2": 4.39, "asymmetry": 0.16, "isotope": "69Ga", "quadrupole_coupling_size_MHz": 18.2, "highest_NQR_line_MHz": 9.12}}}, "structure": {"cell": {"a": 9.749, "b": 4.587, "c": 8.505, "beta": 125.65}, "sites": [["Ag", "2a", 0, 0, 0], ["Ag", "4i", 0.0086, 0, 0.6709], ["Au", "4i", 0.323, 0, 0.3911], ["Au", "4i", 0.3506, 0, 0.061], ["Ga", "4i", 0.3262, 0, 0.7206]], "relaxed_in": "r²SCAN", "starting_structure": "a calculated one from the Alexandria database"}, "ground_state": {"method": "r²SCAN", "program": "dft", "energy_above_hull_meV_per_atom": 15, "magnetic_order": "none"}, "notes_on_the_results": {"notes": ["By Löwdin's projections in the DFT code, Au1's d orbitals hold 9.68 electrons, and dxy + dx²−y² − (dxz + dyz)/2 − dz² is −0.03, with z along the axis of Vzz; Au2's d orbitals hold 9.71 electrons, and dxy + dx²−y² − (dxz + dyz)/2 − dz² is −0.01, with z along the axis of Vzz. These counts move charge from anions to cations, so they compare only between sites with like neighbours, and to about 0.03 electron. A positive imbalance makes Vzz more positive, but uneven p orbitals, which aren't counted, often outweigh it.", "The gradient at Au1 and Au2 is less sure than the known error says. Those of linear gold(I) were 11 to 38% too small, and those of square-planar gold(III) up to 1.9 mm/s off, most of all where the measured one is near zero.", "At Ag1, Ag2 and Ga, a coarser mesh of k-points may change the gradient by up to a quarter, or by 0.04 × 10²¹ V/m² where it is small.", "Where the asymmetry is near 1, Vzz's sign and axis say little."]}, "run_times": {"this_property": ["r²SCAN single point with electric field gradients (9 atoms, 2,592 k-points): 69 s on 16 vCPUs (Intel Xeon).", "r²SCAN single point with electric field gradients on a coarser k-mesh as a check (9 atoms, 1,372 k-points): 45 s on 16 vCPUs (Intel Xeon).", "r²SCAN single point (9 atoms, 648 k-points): 18 s on 16 vCPUs (AMD EPYC).", "Together these used 35 vCPU-minutes."]}}